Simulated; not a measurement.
{"formula": "CuRh2S4", "space_group": "Fd-3m", "property": "sound speeds, the Debye temperature, and rough estimates of the thermal conductivity", "method": {"name": "Christoffel's equation for sound, starting from the crystal as relaxed in PBE", "program": "dft", "run_in": "PBE", "by_quantity": ["Debye temperature, longitudinal speed of sound, transverse speed of sound: PBE, from the elastic constants"], "in_general": "The elastic constants, from strained cells in the ground state's own method, give the speeds and the Debye temperature. Cahill's model gives the conductivity of a glass, and Slack's formula a rough one for the crystal, with no scattering calculated and the anharmonicity guessed from Poisson's ratio. In our test on 51 measured crystals, with r²SCAN's elastic constants, Slack's was typically off by a factor of 2.6, either way. The ground state's own program gives the stresses. Our own scripts fit the elastic constants to them, and apply the published formulas."}, "values": {"longitudinal_sound_speed_of_a_polycrystal_in_km/s": 5.29, "shear_sound_speed_of_a_polycrystal_in_km/s": 2.48, "Debye_mean_of_the_sound_speeds_in_km/s": 2.79, "highest_sound_speed_in_any_direction_in_km/s": 5.46, "lowest_sound_speed_in_any_direction_in_km/s": 2.32, "acoustic_impedance_of_a_polycrystal_in_MRayl": 29.1, "Debye_temperature_from_the_elastic_constants_in_K": 322, "least_lattice_thermal_conductivity_at_300_K_by_Cahill's_model_in_W/(m_K)": 0.78, "lattice_thermal_conductivity_at_300_K_by_Slack's_formula_in_W/(m_K)": null}, "structure": {"origin_choice": 2, "cell": {"a": 9.865}, "sites": [["Cu", "8a", 0.125, 0.125, 0.125], ["Rh", "16d", 0.5, 0.5, 0.5], ["S", "32e", 0.2595, 0.2595, 0.2595]], "relaxed_in": "PBE", "starting_structure": "a measured one from the Crystallography Open Database"}, "notes_on_the_results": {"notes": ["Sound, from the elastic constants by the DFT code's PBE: in a polycrystal 5.29 km/s lengthwise and 2.48 in shear, from a bulk modulus of 109 GPa, a shear modulus of 33.9 GPa and a density of 5.50 g/cm³. Its acoustic impedance is 29.1 MRayl.", "The three waves' speeds in km/s are 5.46, 2.32 and 2.32 along a. Over all directions they range from 2.32 to 5.46.", "Debye temperature: 322 K, from a mean speed of 2.79 km/s, which is over the single crystal's directions and weights the slowest waves most.", "Cahill's model gives 0.78 W/(m K) at 300 K for the conductivity that its lattice would have as a glass, which is roughly the least that it could have.", "In PBE it is a metal, whose electrons carry and scatter heat, so Slack's estimate is left out."]}, "run_times": {"this_calculation": ["PBE relaxation in a fixed cell for the elastic constants, 2 runs (14 atoms, 10×10×10 k-mesh, 5 steps): 51 to 52 s each on 16 vCPUs (AMD EPYC)."]}}